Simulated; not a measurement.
{"formula": "C13H14N2O4S2", "space_group": "P2_1", "property": "effective masses", "method": {"name": "r²SCAN+rVV10 without spin–orbit coupling or phonons, as the bare bands' conductivity masses, averaged over each edge's carriers at 300 K", "program": "The DFT code and BoltzTraP2 26.3.1"}, "notes": ["A carrier's mass is the harmonic mean over directions.", "The distance to the next band is the least at one k-point, among the states within 0.1 eV of the edge.", "Values are capped at 50 mₑ. A heavier mass is only rough, and the interpolation's noise can make it far too light.", "Coordinates of k are in the reciprocal axes of the conventional cell.", "The remaining notes are on the crystal's structure and ground state.", "In a crystal of molecules, the gap in r²SCAN+rVV10 was typically 35 to 45% narrower than by G₀W₀ in our tests."], "structure": {"cell": {"a": 10.647, "b": 5, "c": 12.613, "beta": 91.15}, "sites": [["C", "2a", 0.0144, 0, 0.3488], ["C", "2a", 0.0262, 0.7213, 0.7096], ["C", "2a", 0.0729, 0.3589, 0.5917], ["C", "2a", 0.1145, 0.783, 0.1519], ["C", "2a", 0.1474, 0.6388, 0.0627], ["C", "2a", 0.1493, 0.9131, 0.3455], ["C", "2a", 0.1509, 0.8014, 0.7097], ["C", "2a", 0.1826, 0.757, 0.2471], ["C", "2a", 0.1979, 0.4376, 0.5897], ["C", "2a", 0.2356, 0.6595, 0.649], ["C", "2a", 0.2493, 0.465, 0.0689], ["C", "2a", 0.2843, 0.5806, 0.2514], ["C", "2a", 0.3181, 0.4342, 0.163], ["H", "2a", 0.0404, 0.3327, 0.2439], ["H", "2a", 0.0327, 0.9107, 0.1473], ["H", "2a", 0.0424, 0.1854, 0.5467], ["H", "2a", 0.0942, 0.6612, -0.011], ["H", "2a", 0.1735, 0.7929, 0.4154], ["H", "2a", 0.1816, 0.9727, 0.7559], ["H", "2a", 0.2105, 0.0899, 0.3491], ["H", "2a", 0.2652, 0.3251, 0.544], ["H", "2a", 0.3374, 0.5553, 0.3252], ["H", "2a", 0.3661, 0.6814, 0.8833], ["H", "2a", 0.3965, 0.2972, 0.1683], ["H", "2a", 0.4641, 0.4026, 0.7239], ["H", "2a", 0.4819, 0.5025, 0.94], ["H", "2a", 0.5023, 0.4219, 0.5923], ["O", "2a", 0.1894, 0.2813, 0.8828], ["O", "2a", 0.3644, 0.0597, 0.9832], ["O", "2a", 0.409, 0.9517, 0.7349], ["O", "2a", 0.415, 0.8804, 0.5409], ["N", "2a", 0.3998, 0.4929, 0.8963], ["N", "2a", 0.4854, 0.5216, 0.6611], ["S", "2a", 0.297, 0.3003, 0.953], ["S", "2a", 0.3922, 0.7744, 0.6455]], "relaxed_in": "r²SCAN+rVV10", "starting_structure": "a measured one from the Crystallography Open Database"}, "values": {"electron_mass_mₑ": 4.8, "electron_masses_by_direction_mₑ": {"along b": 2.0, "along c": 8.6, "normal to the bc plane": "over 50"}, "electron_density_of_states_mass_mₑ": 5.2, "effective_density_of_conduction_states_at_300_K_per_cm3": 3e+20, "conduction_bottom_at": "zone-boundary point k = (0, 0, 0.5)", "distance_to_the_next_conduction_band_eV": 0.0, "hole_mass_mₑ": 4.4, "hole_masses_by_direction_mₑ": {"along b": 1.5, "at 5° from [10−1]": "over 50", "at 15° from [101]": "over 50"}, "hole_density_of_states_mass_mₑ": 9.2, "effective_density_of_valence_states_at_300_K_per_cm3": 7e+20, "valence_top_at": "zone-boundary point k = (0.5, 0.5, 0)", "distance_to_the_next_valence_band_eV": 0.0}, "ground_state": {"method": "r²SCAN+rVV10", "program": "dft", "energy_above_hull_meV_per_atom": 219, "magnetic_order": "none"}, "notes_on_the_results": {"notes": ["Electrons, whose edge lies at the zone-boundary point k = (0, 0, 0.5): 1.98 mₑ along b, 8.60 along c and 130 normal to the bc plane, with a harmonic mean of 4.77. Their density-of-states mass, with all bands and valleys, is 5.21 mₑ. At the edge's own wavevector, the next band lies 0.11 eV higher. Among the states within 0.1 eV of the edge, that vertical distance falls to zero.", "Holes, whose edge lies at the zone-boundary point k = (0.5, 0.5, 0): 1.48 mₑ along b, 140 at 5° from [10−1] and 450 at 15° from [101], with a harmonic mean of 4.37. Their density-of-states mass, with all bands and valleys, is 9.21 mₑ. Two bands meet at the edge, to within 5 meV."], "on_the_method": {"known_error": "We have no test on crystals of molecules or on bands as narrow as its electrons' and holes', whose masses depend strongly on the functional, and whose real carriers often hop as small polarons."}}, "run_times": {"this_property": ["r²SCAN+rVV10 single point with band energies, 6 runs (70 atoms, 16 k-points): from 9 s (bands at 2 k-points) to 3.5 min (bands at 320 k-points) on 16 vCPUs, summing to 7.5 min.", "BoltzTraP2, band interpolation and Boltzmann transport (70 atoms, 12 bands, 441 irreducible k-points): 4 s on 4 vCPUs (AMD EPYC).", "Together these used 2.0 vCPU-hours."]}}